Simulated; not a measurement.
{"formula": "Pb2ZrTiO6", "space_group": "P4mm", "property": "surface energy and band edges", "of": {"face": "(2 1 0)", "terminations": ["half a plane of O, with half a plane of O at 0.08 Å and PbZrO at 0.65 Å beneath it as cut", "half a plane of O, with half a plane of O at 0.08 Å and PbTiO at 0.70 Å beneath it as cut"]}, "method": {"name": "r²SCAN on a slab", "program": "dft"}, "notes": ["The cut isn't flat, but goes round some atoms.", "The cut breaks 12.8 Pb–O (2.52 to 2.86 Å), 3.7 Ti–O (1.97 Å) and 3.7 Zr–O (2.10 Å) bonds per nm², besides 5.5 Pb–O (2.90 Å) contacts, for the two new faces together.", "The slab's two sides differ, so its energy and stress are their means, and any pair of numbers is in the order of the terminations.", "The slab is bare and stoichiometric. A learned potential (PET-OMat) chose its cut and starting positions, from which r²SCAN relaxed it, with its middle held.", "The values leave out spin–orbit coupling.", "The remaining notes are on the crystal's structure and ground state.", "The gap in r²SCAN is typically 20 to 30% too narrow, by our tests.", "With spin–orbit coupling a gap in r²SCAN is usually too narrow, so it needn't be nearer the real one than the gap without."], "caution": "Some of these results are doubtful; see the notes after them.", "structure": {"cell": {"a": 5.646, "c": 4.324}, "sites": [["Pb", "2c", 0.5, 0, 0], ["Zr", "1a", 0, 0, 0.4384], ["Ti", "1b", 0.5, 0.5, 0.4486], ["O", "1a", 0, 0, 0.8948], ["O", "1b", 0.5, 0.5, 0.8516], ["O", "4d", 0.2584, 0.2584, 0.3537]], "relaxed_in": "r²SCAN", "starting_structure": "a calculated one from the Materials Project", "slab": {"atoms": 140, "thickness_A": 17.7, "surface_cell": {"a": 8.65, "b": 13.35, "gamma": 71.1}}}, "values": {"mean_surface_energy_J_per_m2": null, "ionisation_energy_eV": null, "electron_affinity_eV": null}, "ground_state": {"method": "r²SCAN", "program": "dft", "energy_above_hull_meV_per_atom": 21, "magnetic_order": "none"}, "notes_on_the_results": {"notes": ["More than 3.5 Å below the face, neighbouring atoms move 0.5 Å against each other as the slab relaxes, so it may no longer be a piece of this crystal. So its figures are unreliable, and none is given as a value."], "on_the_method": {"known_error": "None applies, since it gives no value."}}, "run_times": {"this_property": ["The learned potential PET-OMat, first guess at the structure, which DFT may not use (10 atoms): 10 s on 4 vCPUs (AMD EPYC).", "The learned potential PET-OMat, screening and relaxations of candidate slabs, 5 runs (at most 128 atoms): from 59 s (1 face) to 7.1 min (12 faces) on 16 vCPUs, summing to 16 min.", "r²SCAN single point, 14 runs: from 13 s (30 atoms, 15 k-points, cell with vacuum) to 5.2 min (120 atoms, 35 k-points, cell with vacuum) on 16 vCPUs (AMD EPYC), summing to 19 min.", "r²SCAN single point, 8 runs: from 10 s (10 atoms, 105 k-points) to 40 s (30 atoms, 15 k-points, cell with vacuum) on 4 vCPUs, summing to 3.1 min.", "r²SCAN relaxation in a fixed cell, 5 runs (cell with vacuum): from 22 s (30 atoms, 12 k-points, 7 steps) to 3.2 min (140 atoms, 4 k-points, 11 steps) on 16 vCPUs (AMD EPYC), summing to 7.2 min.", "r²SCAN relaxation in a fixed cell (30 atoms, 12 k-points, cell with vacuum, 8 steps): 44 s on 4 vCPUs (AMD EPYC 9R05).", "r²SCAN single point with band energies, 3 runs (cell with vacuum): from 49 s (50 atoms, 15 k-points, bands at 26 k-points) to 4.3 min (140 atoms, 6 k-points, bands at 17 k-points) on 16 vCPUs (AMD EPYC), summing to 6.1 min.", "r²SCAN single point with band energies, 2 runs (10 atoms, bands at 1 k-point): 7 s (54 k-points) and 8 s (64 k-points) on 4 vCPUs (AMD EPYC).", "HSE06 single point with band energies (10 atoms, 64 k-points, bands at 2 k-points): 11 s on 16 vCPUs (AMD EPYC).", "HSE06 single point, 2 runs (30 atoms, 6 k-points, cell with vacuum): 3.7 to 3.9 min each on 16 vCPUs (AMD EPYC).", "Together these used 15 vCPU-hours.", "These runs were for 6 cuts of its faces together."]}}